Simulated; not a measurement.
{"formula": "NbCoSi", "space_group": "P4/nmm", "property": "orbital make-up of the electronic states", "method": {"name": "r²SCAN, with Löwdin's projections of the states", "program": "our DFT code", "known_error": "In our tests on 61 crystals, our DFT code and VASP agreed within 0.05 eV on a centre and 1 point on a share nine times in ten, but another choice of orbitals often changes a share by 10 to 60% of itself, and typically moves a centre by 0.1 eV, or by 0.3 for an early metal's d and 0.7 for a metal's p."}, "notes": ["Our DFT code projects the states on free atoms' orbitals, made orthogonal by Löwdin's method, and our own script averages over energy, so counts and shares are approximate.", "A shell's centre is the mean energy of the middle 80% of its filled states, over all its element's atoms, and its marks are the means around their 10% and 90% points. Its count includes its share of the bonds, so a formally empty shell has one too.", "Energies are from the Fermi level, and states are counted down to −12 eV, or −17 for Nb 4d and Si 3p. A shell may have gaps between its marks, so its centre is a mean and needn't be a level. Weight in a distant band can pull a mark far out, and the centre too.", "Densities of states are of both spins, and are converged to about 5%, except beside narrow peaks and in dips. Those at the Fermi level are averaged over about 0.1 eV, so beside a steep edge they take in its tail.", "The rest of the states lies in shells that aren't named, such as most elements' outer s, or in no orbital, as between the atoms. Most metals' empty p shells aren't projected on, so their neighbours' counts and shares take in part of that weight.", "The remaining notes are on the crystal's structure and ground state.", "r²SCAN puts the magnetic metals Cr, Fe and Co too low in energy beside many of their compounds, so one that has been made can seem unstable, most of all where that element is among its competing phases."], "caution": "The crystal's structure or ground state is in some doubt; see the notes after the results.", "values": {"filled_shells": {"Nb 4d": {"electrons_per_atom": 4.3, "centre_eV": -2.74, "lower_mark_eV": -6.4, "upper_mark_eV": -0.7}, "Co 3d": {"electrons_per_atom": 8.0, "centre_eV": -2.27, "lower_mark_eV": -4.5, "upper_mark_eV": -0.9}, "Si 3p": {"electrons_per_atom": 2.9, "centre_eV": -4.09, "lower_mark_eV": -6.1, "upper_mark_eV": -1.8}}, "states_at_the_fermi_level_per_eV_per_atom": 0.42, "mean_states_per_eV_per_atom_in_ranges_from_the_fermi_level": {"−1.5 to 0 eV": 0.91, "−0.3 to 0 eV": 0.31, "0 to 0.3 eV": 0.62, "0 to 1.5 eV": 0.63}, "shares_at_the_fermi_level_percent": {"Nb 4d": 54, "Co 3d": 35, "Si 3p": 5, "the rest": 6}, "states_at_the_fermi_level_per_eV_per_atom_of_its_element": {"Nb 4d": 0.67, "Co 3d": 0.44, "Si 3p": 0.061}}, "structure": {"origin_choice": 2, "cell": {"a": 3.596, "c": 6.198}, "sites": [["Nb", "2c", 0.25, 0.25, 0.3411], ["Co", "2a", 0.75, 0.25, 0], ["Si", "2c", 0.25, 0.25, 0.7728]], "relaxed_in": "r²SCAN", "starting_structure": "a calculated one from the Alexandria database"}, "ground_state": {"method": "r²SCAN", "program": "our DFT code", "energy_above_hull_meV_per_atom": 45, "magnetic_order": "none"}, "notes_on_the_results": {"notes": ["Within 1.5 eV of the Fermi level the density of states, per eV and atom and averaged over about 0.1 eV, is highest (1.63) at −1.35 eV. Within 1.5 eV of the Fermi level it is lowest (0.29) at −0.25 eV.", "The remaining notes are on the crystal's structure and ground state.", "The crystal lies 45 meV per atom above another structure of this formula, one from the Materials Project in space group Pnma."]}, "run_times": {"this_property": ["Our DFT code, r²SCAN single point with density of states (6 atoms, 600 k-points, 3,564-point k-mesh for the density of states): 48 s on 4 vCPUs (Intel Xeon)."]}}